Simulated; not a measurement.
{"formula": "EuB6", "space_group": "Pm-3m", "property": "optical response and colour of a metal", "method": {"name": "r²SCAN", "program": "dft", "known_error": "In our tests on 21 metals, its reflectance near 633 nm missed the measured one by 4 percentage points in the median, but by 19 to 28 in copper, TiN and AuAl₂, and in an earlier test by 38 in VN."}, "notes": ["The spectrum is that of independent particles, without local fields or spin–orbit coupling. The free electrons' damping isn't calculated, but taken as 0.1 eV. The transitions between bands are smeared by 0.1 eV, and their lifetimes, which would smooth peaks and dips, are left out.", "A reflectance is a flat surface's at normal incidence, and the colour is that of its mirror reflection in daylight. They and ε are means over polarisations. The film is free-standing and has that mean ε, and the sunlight is AM1.5G. The sphere is far smaller than the wavelength, and a value for a range is a mean over photon energy. The dip is the lowest clear local minimum from 390 to 750 nm, and its place is only rough.", "The lowest plasmon is taken as the first energy at which ε₁ rises through zero with an ε₂ under 2, or under 5 if that zero is sharp. The strongest peak of energy loss can lie far higher. Over 8 eV ε₁ often grazes zero, so the plasmon can be many eV wide, and another zero could have counted. Its energy hasn't been tested against measurement.", "The remaining notes are on the crystal's structure and ground state.", "r²SCAN puts Eu's filled 4f levels too high, which narrows the gap of a compound of divalent Eu or closes it, and its volume can be 5% too small. It also binds trivalent Eu too weakly, by about 0.6 eV for each Eu atom beyond its usual error, in our test against measurement.", "r²SCAN can choose the wrong magnetic order in a metal."], "caution": "Some of these results are doubtful; see the notes after them.", "structure": {"cell": {"a": 4.153}, "sites": [["Eu", "1a", 0, 0, 0], ["B", "6f", 0.2016, 0.5, 0.5]], "relaxed_in": "r²SCAN", "starting_structure": "a measured one from the Crystallography Open Database"}, "values": {"unscreened_plasma_energy_of_free_electrons_eV": 1.83, "polarisation_of_plasmon_and_onset": "in the direction in which the crystal conducts best", "lowest_plasmon_eV": 17.92, "interband_onset_eV": null, "reflectance_percent": {"450 nm": 31, "550 nm": 24, "633 nm": 21, "650 nm": 20}, "permittivity_at_633_nm": {"ε1": 6.3, "ε2": 2.5}, "dip_in_reflectance": {"wavelength_nm": 740, "reflectance_percent": 19}, "interband_ε2": {"0.5 eV": 16, "0.75 eV": 20, "1 eV": 11, "1.25 eV": 6.3, "1.5 eV": 3.9, "2 eV": 2.3, "3 eV": 6.5, "5 eV": 8.4}, "colour_CIELAB": {"L*": 56, "a*": -1, "b*": -10, "C*": 10}, "sunlight_absorbed_by_an_opaque_piece_percent": 70, "daylight_through_a_10_nm_film_percent": 70, "width_of_hyperbolic_range_eV": null, "absorption_of_a_small_sphere_in_water_um2_per_um3": {"400 to 700 nm": 5.7, "700 to 1350 nm": 10}, "mean_interband_ε2_from_800_to_2500_nm": 12}, "measured": ["Measured: plasma energy 0.606 eV (single crystal, 6 K, optical reflectivity).", "Measured: plasma energy 0.255 eV (single crystal, 20 K, optical reflectivity)."], "ground_state": {"method": "r²SCAN", "program": "dft", "energy_above_hull_meV_per_atom": 0, "magnetic_order": "antiferromagnetic", "kind_of_order_is_decided_in_this_method": false}, "notes_on_the_results": {"notes": ["The free electrons' plasma energy is 1.83 eV (2.0 along a, 2.0 along b and 1.4 along c). The plasmon is given for light polarised in the direction in which the crystal conducts best. That polarisation's ε₁ first rises through zero at 0.42 eV, but with an ε₂ of 18 that is too damped to count as a plasmon. The lowest zero that is sharp, or has little loss, is the plasmon at 17.92 eV.", "Up to 8 eV, the mean ε₂ of the transitions between bands has local peaks of 23 at 0.7 eV, 11 at 4.1 eV and 7.9 at 7.2 eV. For light polarised in the direction in which the crystal conducts best, the ε₂ of the transitions between bands is already over 1 at 0.3 eV, the lowest energy that is looked at, so no onset is given. A clear window, in which it stays under 1 just above the plasmon, is looked for only where the plasmon lies under 5 eV.", "Between 0.5 and 5 eV, a small sphere of it in water absorbs with its most prominent peak at 1.28 eV, where its cross-section for each volume is 13 μm² per μm³ and ε is 1.5 + 6.6i for the polarisation that absorbs most. By 5 eV that cross-section has risen further, to 35. The sphere's plasmon needs ε₁ near −3.5 and a small ε₂.", "From 0.73 eV to 1.06 eV, ε₁ is negative for one polarisation and positive for another, and that is the widest of several such stretches. But to count as hyperbolic it has to be larger in size than ε₂ in both, and no such range is 0.05 eV wide. Within that stretch it comes nearest at 0.79 eV, where ε is −2.2 + 18i along a and 2.5 + 20i along c.", "These are the figures of the magnetic order that is given, and can change much with that order. The plasma energy and colour can be far off if the moments are false. Its magnetic order, with its orbitals, has less symmetry than the structure, and so adds to any difference between polarisations. Domains, or warmth, would average that part out. r²SCAN misplaces the f levels of Eu, so the transitions from or to them are unreliable.", "The order of its spins splits polarisations that the structure makes alike, so its contrast between polarisations and any hyperbolic range may owe something to that order, and aren't given as values.", "The remaining notes are on the crystal's structure and ground state.", "The magnetic order is undecided, since the lowest states are too close to rank with confidence."]}, "run_times": {"this_property": ["r²SCAN single point with independent-particle optics (28 atoms, 432 k-points, 144 empty bands, spin-polarised): 46 min on 16 vCPUs (AMD EPYC)."]}}